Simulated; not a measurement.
{"formula": "Y3BiO6", "space_group": "Cmc2_1", "property": "second-order optical susceptibility", "method": {"name": "r²SCAN perturbation theory to third order, for the electrons at low frequency with the ions held", "program": "The DFT code, with our own scripts for the figures over directions", "known_error": "In our tests on 17 crystals with gaps over 1.5 eV in r²SCAN, a main entry was typically 15% from the one measured with infrared light and at worst 3 times it, in NaNO₂, and small entries were far rougher."}, "notes": ["The response has local fields but no excitons, and keeps r²SCAN's own gap, which is about 2.1 eV on its k-mesh, though a mesh can miss the band edges.", "d is half of χ⁽²⁾, in Voigt's notation with x, y and z along a, b and c. Symmetry, and Kleinman's at low frequency, gives the entries that aren't listed, and all change sign in the inverted crystal.", "A powder's d is Kurtz and Perry's root mean square over orientations, which ignores phase matching. The largest d is a size, without its sign.", "Where a cation has a lone pair, as Pb, Bi and Sn can, r²SCAN can greatly overstate the polar distortion, as it did in PbTiO₃ and Sn₂P₂S₆.", "The tests that give the known error had no compound of Bi.", "The values leave out spin–orbit coupling.", "The remaining notes are on the crystal's structure and ground state.", "With spin–orbit coupling a gap in r²SCAN is usually too narrow, so it needn't be nearer the real one than the gap without."], "caution": "Some of these results are doubtful; see the notes after them.", "structure": {"cell": {"a": 8.876, "b": 11.233, "c": 5.795}, "sites": [["Y", "4a", 0, 0.0999, 0], ["Y", "8b", 0.1956, 0.3942, 0.0501], ["Bi", "4a", 0, 0.3213, 0.5672], ["O", "4a", 0, 0.2788, 0.165], ["O", "4a", 0, 0.4783, 0.8132], ["O", "8b", 0.1629, 0.0196, 0.2705], ["O", "8b", 0.1678, 0.2321, 0.7713]], "relaxed_in": "r²SCAN", "starting_structure": "a calculated one from the Alexandria database"}, "values": {"powder_d_pm_per_V": 13.3, "largest_d_with_pump_and_harmonic_polarised_alike_pm_per_V": 24.0, "light_polarised_for_that_d": "along c", "d_pm_per_V": {"d33": -24.0, "d32": -6.6, "d31": -5.54}, "refractive_indices_for_light_polarised": {"along a": 2.114, "along b": 2.184, "along c": 2.244}, "miller_ratio_pm_per_V": 0.25}, "ground_state": {"method": "r²SCAN", "program": "dft", "energy_above_hull_meV_per_atom": 96, "magnetic_order": "none"}, "notes_on_the_results": {"notes": ["Miller's ratio is the powder's d over the cube of the mean linear susceptibility. The run bounds its own numerical error at 0.06 pm/V in an entry of d.", "A vibration at Γ is imaginary, at 67i cm⁻¹, so in r²SCAN the crystal would distort, unless zero-point motion or heat holds it. The values are for the structure as it stands.", "The remaining notes are on the crystal's structure and ground state.", "Without spin–orbit coupling, a wide gap in r²SCAN of an oxide of Bi is typically within about 10% of the measured edge of absorption."]}, "run_times": {"this_property": ["r²SCAN DFPT Raman tensors and χ⁽²⁾ with their ground state (20 atoms, 4×4×4 k-mesh, further k-points of its own for the field's response): 68 s on 16 vCPUs (AMD EPYC)."]}}